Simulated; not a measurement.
{"material": "amorphous SiO₂/largely crystalline HfO₂ with an oxide layer of 75% Li and 25% Dy", "family": "dipole layers between amorphous silica and largely crystalline hafnia", "design": {"dopant": "Li", "codopant": "Dy", "share": 25}, "added_cations_1e14_per_cm2": {"Dy": 1.81, "Li": 5.44}, "method": "Learned potentials made this structure. NEP89 quenched the two films, and PET-MAD relaxed them, and then, with every mass set to 25 u, melted the middle of the stack at 5000 K, held it at 3200 K for 4.5 ps, cooled it to 1400 K in 9 ps and then to 100 K, and relaxed it. r²SCAN in our DFT code at 500 eV (PAW, Γ point, dipole correction) then relaxed it for up to 12 steps, towards 0.12 eV/Å. Atoms tagged 0 stayed where the potentials put them, and those tagged 2 moved as one body. The undoped stacks' and crystalline oxides' values were calculated beforehand in our DFT code, with the same PAW files. A threshold shift is the vacuum step of a blank, which is the same stack with a layer of HfO₂, less this stack's. The learned potential is poor for open 4f shells, so it melted Y in place of Dy, and only the DFT relaxation tells the two apart. There Dy is trivalent, with its 4f electrons held in the core, so their levels are left out of the gap.", "check_against_measurements": "This method missed its check: for six elements, differences between mean shifts were 0.32 V off, where 0.25 was allowed and predicting no change gives 0.44. That supports a large change's direction, and not its size. The other quantities are unchecked. Measured with Dy alone, in other stacks: about −0.25 V from a 1 nm cap, of which an unknown share reached the interface (Van Elshocht et al., Journal of Vacuum Science and Technology B 27, 209, 2009). No measured shift was compared for Li.", "limits": "There is no silicon channel, gate metal or fixed charge, and the layer was put at the interface by hand. The potentials have no explicit long-range electrostatics. PET-MAD's energies favour large dipoles more than r²SCAN's do, so it probably exaggerates differences between layers. The slab's free faces can set its gap. The melt's height is fixed by an assumed volume for each oxide, which the added thickness mostly repeats.", "note": "This is one small glass. Its step scatters from glass to glass by 0.6 to 1.2 V, depending on the layer, so only the mean of many is a prediction. A state's shares are as our DFT code divides it among the atoms, and another division would give other shares.", "caution": "Some of these results are doubtful; see the notes after them.", "zero_of_the_shifts": "The blank only adds HfO₂ to HfO₂, which should shift nothing, yet its vacuum step lies 0.26 ± 0.05 V from that of the stack with no layer, for an unknown cause. So the zero of these shifts is unsure by about that much, and those from the blank were mostly more negative than the measured ones.", "threshold_shift_of_all_cells_V": {"mean": -0.707, "standard_error": 0.075, "cells": 128, "mean_from_the_stack_with_no_layer": -0.443}, "r2SCAN": {"vacuum_step_hafnia_less_silica_eV": -0.693, "slab_gap_eV": 4.274, "highest_filled_state_shares": {"O": 0.93, "Si": 0.04, "Hf": 0.0, "Li": 0.02, "Dy": 0.0}, "lowest_empty_state_shares": {"O": 0.4, "Si": 0.0, "Hf": 0.6, "Li": 0.0, "Dy": 0.0}, "threshold_shift_V": -0.832, "largest_force_left_eV_per_angstrom": 0.108, "dopants": {"Dy": {"effective_coordination_number": 5.03, "oxygen_bond_angstrom": 2.245, "share_of_its_oxygens_on_Si": 0.7, "share_of_its_oxygens_on_Hf": 0.5}, "Li": {"effective_coordination_number": 2.74, "oxygen_bond_angstrom": 1.946, "share_of_its_oxygens_on_Si": 0.62, "share_of_its_oxygens_on_Hf": 0.56}}, "Si_O_Si_bridges": 42, "oxygens_on_one_Si": 12, "O_O_bonds": 0}, "structure_from_the_learned_potentials": {"cell_angstrom": [10.5, 10.5, 28.0], "elements": "O Si Si O O O Si O O O O Si O Si Si O Si Si O O O Si Si O O O O O O O O O Si O O O Si Si O O O Si O O O O Si O Si O Si O O O O Si O O Si Si O O Si Si O O Si O Si O O O Hf O O Hf O O Hf O O O Hf Hf Hf O O Hf O O Hf O O Hf O O O Hf O O O O O O Hf Hf O O O O O O O O O O O Hf Hf O O O O O O Hf Hf O O Hf O O Hf Hf Hf O O O O Hf O Hf Hf Hf Li O Li Li Li Li Dy Dy O Li O O O O", "tags": "11011110011110101111101110110111100101000000001100000110011111001001000012212211222112212211122211111112211121121222122111212212221122222111122111111111111111", "positions_angstrom": [[1.574, 2.726, 9.8], [1.729, 8.059, 9.42], [0.545, 3.571, 8.879], [3.545, 7.817, 15.276], [10.118, 4.296, 10.06], [7.578, 5.093, 14.435], [5.75, 1.89, 14.251], [4.433, 6.752, 5.292], [5.133, 9.379, 5.788], [10.086, 1.227, 10.396], [4.836, 5.439, 9.537], [8.598, 4.847, 10.412], [0.471, 2.277, 15.023], [8.955, 9.348, 6.929], [5.286, 9.834, 12.118], [5.259, 4.156, 5.348], [10.151, 8.431, 11.464], [2.056, 8.607, 15.295], [7.332, 7.796, 15.303], [5.13, 2.086, 9.888], [8.379, 4.718, 12.007], [8.358, 6.497, 8.183], [2.292, 9.859, 11.67], [6.278, 3.125, 13.243], [0.614, 2.865, 12.353], [4.256, 7.725, 7.73], [8.675, 6.359, 9.779], [0.845, 9.314, 12.167], [6.817, 6.023, 8.106], [7.018, 1.672, 15.26], [9.075, 9.405, 10.706], [6.03, 8.568, 12.722], [5.888, 0.788, 9.467], [9.848, 2.943, 7.905], [9.446, 10.3, 8.143], [3.684, 9.571, 12.41], [4.066, 5.213, 5.726], [0.879, 1.896, 11.095], [5.896, 3.523, 7.759], [5.955, 1.586, 5.833], [10.474, 4.151, 5.616], [6.244, 3.152, 6.213], [1.408, 8.662, 7.966], [2.59, 8.597, 5.725], [10.284, 9.016, 6.004], [8.441, 7.936, 7.503], [7.692, 3.945, 13.335], [8.886, 2.864, 13.669], [6.064, 0.06, 6.447], [7.864, 3.404, 6.026], [1.165, 8.214, 6.433], [2.559, 4.74, 5.279], [1.379, 4.453, 7.782], [7.553, 0.855, 9.557], [2.117, 0.968, 11.522], [1.242, 4.994, 6.23], [0.971, 6.608, 6.262], [2.546, 6.65, 9.356], [10.478, 3.254, 13.838], [9.007, 0.187, 9.684], [5.562, 10.114, 10.578], [7.295, 4.13, 9.795], [9.262, 3.897, 6.691], [3.867, 6.323, 8.519], [2.514, 9.228, 10.182], [5.434, 0.229, 7.947], [4.122, 8.143, 6.132], [0.434, 7.616, 10.269], [6.134, 4.733, 8.82], [9.126, 5.378, 7.332], [7.634, 10.082, 6.29], [3.843, 5.244, 7.326], [3.907, 2.35, 17.163], [5.588, 7.698, 20.904], [5.586, 10.422, 20.711], [0.357, 2.37, 17.218], [9.087, 7.698, 20.903], [7.339, 5.212, 22.666], [0.32, 7.597, 17.479], [7.347, 3.772, 18.808], [9.09, 10.421, 20.712], [0.337, 2.771, 22.716], [9.087, 3.919, 22.293], [9.081, 4.88, 18.529], [7.335, 2.277, 17.304], [3.836, 5.212, 22.666], [9.085, 2.447, 20.903], [3.856, 7.526, 17.436], [3.836, 8.02, 22.718], [7.337, 2.77, 22.721], [9.115, 10.208, 18.571], [0.365, 1.111, 18.963], [7.376, 6.304, 18.981], [9.089, 9.168, 22.294], [0.338, 8.02, 22.717], [0.338, 10.463, 22.668], [5.54, 8.798, 17.025], [2.124, 4.857, 18.587], [5.694, 3.606, 16.906], [3.789, 9.028, 18.817], [5.56, 6.273, 17.053], [7.319, 9.091, 18.802], [9.139, 8.733, 17.128], [0.336, 5.213, 22.666], [2.088, 3.918, 22.292], [7.358, 7.646, 17.359], [2.106, 6.29, 17.166], [5.527, 1.054, 17.239], [7.337, 10.461, 22.668], [3.776, 1.089, 19.04], [4.326, 2.132, 15.02], [9.089, 5.172, 20.708], [3.878, 3.758, 18.694], [2.088, 10.421, 20.711], [5.588, 5.172, 20.71], [5.588, 2.447, 20.905], [7.4, 1.084, 19.015], [5.588, 3.919, 22.293], [7.337, 6.583, 21.192], [2.055, 9.94, 14.505], [9.067, 3.483, 16.969], [0.288, 6.295, 19.047], [2.088, 2.446, 20.903], [9.135, 0.994, 16.981], [3.837, 2.771, 22.719], [3.837, 1.332, 21.194], [5.627, 4.89, 18.581], [7.338, 8.02, 22.72], [2.086, 5.172, 20.71], [2.088, 9.168, 22.294], [0.36, 3.786, 18.728], [3.87, 6.273, 19.064], [0.336, 6.582, 21.192], [5.588, 9.168, 22.294], [0.336, 1.332, 21.193], [2.087, 7.698, 20.901], [3.837, 10.462, 22.669], [2.157, 1.108, 17.0], [2.092, 3.638, 16.85], [2.106, 10.298, 18.588], [0.401, 9.083, 18.872], [7.336, 1.332, 21.194], [3.837, 6.583, 21.192], [5.547, 10.176, 18.643], [3.556, 2.734, 9.902], [2.06, 8.85, 16.988], [0.103, 5.665, 12.266], [2.177, 1.165, 14.941], [6.11, 5.006, 15.631], [8.877, 1.35, 15.006], [5.536, 8.858, 14.755], [9.112, 6.711, 14.592], [9.635, 7.357, 12.532], [1.611, 5.153, 15.58], [0.208, 4.846, 14.058], [0.714, 7.615, 15.289], [9.155, 6.252, 16.948], [5.618, 0.492, 13.331]]}, "structure_after_r2SCAN": {"cell_angstrom": [10.5, 10.5, 28.0], "elements": "O Si Si O O O Si O O O O Si O Si Si O Si Si O O O Si Si O O O O O O O O O Si O O O Si Si O O O Si O O O O Si O Si O Si O O O O Si O O Si Si O O Si Si O O Si O Si O O O Hf O O Hf O O Hf O O O Hf Hf Hf O O Hf O O Hf O O Hf O O O Hf O O O O O O Hf Hf O O O O O O O O O O O Hf Hf O O O O O O Hf Hf O O Hf O O Hf Hf Hf O O O O Hf O Hf Hf Hf Li O Li Li Li Li Dy Dy O Li O O O O", "tags": "11011110011110101111101110110111100101000000001100000110011111001001000012212211222112212211122211111112211121121222122111212212221122222111122111111111111111", "positions_angstrom": [[1.578, 2.682, 9.745], [1.734, 8.051, 9.41], [0.545, 3.571, 8.879], [3.739, 7.923, 15.133], [10.145, 4.314, 10.045], [7.722, 5.041, 14.42], [5.907, 1.83, 14.156], [4.433, 6.752, 5.292], [5.133, 9.379, 5.788], [10.084, 1.209, 10.395], [4.841, 5.449, 9.533], [8.616, 4.85, 10.394], [0.669, 2.31, 14.922], [8.955, 9.348, 6.929], [5.319, 9.767, 12.039], [5.259, 4.156, 5.348], [10.147, 8.409, 11.414], [2.221, 8.655, 15.151], [7.542, 7.822, 15.186], [5.154, 2.092, 9.893], [8.447, 4.7, 11.983], [8.358, 6.497, 8.183], [2.304, 9.831, 11.686], [6.42, 3.074, 13.164], [0.705, 2.895, 12.261], [4.256, 7.725, 7.73], [8.68, 6.361, 9.773], [0.829, 9.302, 12.12], [6.817, 6.023, 8.106], [7.186, 1.597, 15.14], [9.053, 9.389, 10.688], [6.057, 8.476, 12.592], [5.898, 0.79, 9.456], [9.848, 2.943, 7.905], [9.446, 10.3, 8.143], [3.729, 9.553, 12.361], [4.066, 5.213, 5.726], [0.906, 1.863, 11.047], [5.896, 3.523, 7.759], [5.955, 1.586, 5.833], [10.474, 4.151, 5.616], [6.244, 3.152, 6.213], [1.408, 8.662, 7.966], [2.59, 8.597, 5.725], [10.284, 9.016, 6.004], [8.441, 7.936, 7.503], [7.816, 3.908, 13.304], [9.031, 2.845, 13.623], [6.064, 0.06, 6.447], [7.864, 3.404, 6.026], [1.165, 8.214, 6.433], [2.559, 4.74, 5.279], [1.379, 4.453, 7.782], [7.559, 0.861, 9.548], [2.139, 0.937, 11.48], [1.242, 4.994, 6.23], [0.971, 6.608, 6.262], [2.542, 6.638, 9.344], [10.616, 3.268, 13.758], [9.002, 0.178, 9.679], [5.569, 10.08, 10.507], [7.311, 4.137, 9.781], [9.262, 3.897, 6.691], [3.867, 6.323, 8.519], [2.523, 9.196, 10.192], [5.434, 0.229, 7.947], [4.122, 8.143, 6.132], [0.42, 7.609, 10.215], [6.134, 4.733, 8.82], [9.126, 5.378, 7.332], [7.634, 10.082, 6.29], [3.843, 5.244, 7.326], [4.105, 2.398, 17.055], [5.808, 7.768, 20.762], [5.807, 10.491, 20.568], [0.563, 2.432, 17.095], [9.308, 7.767, 20.76], [7.56, 5.281, 22.523], [0.523, 7.66, 17.343], [7.548, 3.834, 18.662], [9.31, 10.49, 20.569], [0.557, 2.84, 22.573], [9.308, 3.988, 22.15], [9.293, 4.932, 18.4], [7.539, 2.333, 17.17], [4.057, 5.282, 22.523], [9.306, 2.516, 20.76], [4.054, 7.595, 17.3], [4.057, 8.09, 22.575], [7.557, 2.84, 22.578], [9.327, 10.272, 18.434], [0.573, 1.175, 18.823], [7.579, 6.367, 18.84], [9.309, 9.237, 22.152], [0.558, 8.089, 22.575], [0.558, 10.532, 22.526], [5.757, 8.854, 16.918], [2.334, 4.926, 18.449], [5.89, 3.66, 16.761], [3.981, 9.094, 18.675], [5.745, 6.337, 16.9], [7.534, 9.157, 18.681], [9.343, 8.798, 16.997], [0.557, 5.282, 22.523], [2.308, 3.987, 22.15], [7.569, 7.71, 17.246], [2.326, 6.355, 17.028], [5.738, 1.124, 17.139], [7.558, 10.53, 22.525], [3.98, 1.154, 18.901], [4.491, 2.092, 14.921], [9.309, 5.241, 20.566], [4.089, 3.827, 18.566], [2.308, 10.49, 20.568], [5.808, 5.242, 20.567], [5.808, 2.516, 20.763], [7.622, 1.152, 18.876], [5.808, 3.988, 22.15], [7.557, 6.652, 21.05], [2.112, 9.978, 14.338], [9.28, 3.551, 16.839], [0.509, 6.358, 18.905], [2.308, 2.516, 20.76], [9.339, 1.057, 16.846], [4.058, 2.84, 22.576], [4.057, 1.401, 21.051], [5.831, 4.955, 18.433], [7.558, 8.089, 22.577], [2.307, 5.241, 20.567], [2.308, 9.237, 22.151], [0.574, 3.85, 18.598], [4.087, 6.347, 18.923], [0.557, 6.652, 21.049], [5.809, 9.238, 22.152], [0.556, 1.401, 21.05], [2.307, 7.768, 20.759], [4.058, 10.531, 22.526], [2.364, 1.162, 16.865], [2.302, 3.707, 16.719], [2.307, 10.359, 18.447], [0.616, 9.142, 18.736], [7.557, 1.402, 21.052], [4.057, 6.652, 21.049], [5.754, 10.233, 18.513], [3.54, 2.646, 9.934], [2.244, 8.923, 16.832], [0.186, 5.646, 12.142], [2.372, 1.19, 14.833], [6.203, 5.065, 15.498], [9.065, 1.296, 14.917], [5.768, 8.877, 14.649], [9.277, 6.654, 14.523], [9.669, 7.308, 12.46], [1.805, 5.221, 15.446], [0.338, 4.862, 13.952], [0.914, 7.618, 15.16], [9.367, 6.31, 16.833], [5.743, 0.425, 13.238]]}, "notes_on_the_results": {"known_limit": "Where our DFT code holds a lanthanide's 4f shell in the core, it uses pslibrary's PAW files with an added f projector. That projector was set by agreement with VASP, so a repeat in VASP isn't wholly independent. "}, "run_times": ["melt and quench of 2 cells with the learned potential PET-MAD, 64 runs (158 atoms): 2,567 to 4,824 s each on 4 vCPUs (AMD EPYC, Intel Xeon).", "r²SCAN relaxation in our DFT code, 128 runs (158 atoms): 110 to 700 s each on 16 vCPUs (AMD EPYC, Intel Xeon).", "HSE06 single point in our DFT code, 4 runs (158 atoms): 462 to 659 s each on 16 vCPUs (AMD EPYC)."]}